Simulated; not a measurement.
{"material": "amorphous Fe₆₇B₁₅Mo₁₀Al₈", "nominal_atomic_percent": {"Al": 8.0, "B": 15.0, "Fe": 67.0, "Mo": 10.0}, "how_its_cells_were_made": "The learned potential PET-OMat-S 1.0 cooled 4 melts of about 100 atoms (starting temperature 2800 to 3100 K) at 78 to 86 K/ps, with its pressure corrected to DFT's, to 45% of their starting temperature, and then to 300 K in a few ps. VASP, in r²SCAN at one k-point, with collinear spin from a ferromagnetic start, then relaxed each glass's atoms and volume at 0 K. So fast a quench leaves more disorder than a real glass has, and the composition may really crystallise or unmix.", "cell": "Number 1 of 4. One cell's values scatter about the glass's.", "atoms_in_the_cell": {"Al": 8, "B": 14, "Fe": 65, "Mo": 10}, "structure": {"method": "A learned potential's quench, relaxed in r²SCAN by VASP.", "cubic_cell_side_angstrom": 10.396, "positions_angstrom": {"Al": [[7.86, 4.57, 4.16], [8.57, 9.37, 10.1], [1.34, 5.52, 3.17], [2.66, 0.7, 2.89], [3.97, 2.77, 9.39], [1.62, 8.95, 8.88], [8.08, 7.2, 7.95], [8.75, 8.67, 3.83]], "B": [[4.34, 3.08, 3.11], [10.1, 9.38, 5.48], [2.52, 2.92, 0.56], [6.01, 4.39, 8.42], [1.08, 0.79, 7.74], [3.71, 8.77, 6.52], [9.74, 3.42, 9.35], [3.62, 3.65, 6.0], [5.85, 5.01, 10.19], [7.08, 6.58, 2.49], [1.49, 6.0, 9.13], [5.39, 5.86, 5.04], [8.37, 0.18, 8.14], [6.78, 0.87, 7.59]], "Fe": [[5.64, 3.45, 4.91], [10.0, 5.15, 0.39], [5.78, 8.94, 0.06], [5.31, 1.26, 3.63], [8.95, 0.27, 1.95], [2.68, 2.53, 7.35], [2.34, 3.26, 2.55], [5.07, 0.69, 9.1], [1.99, 4.96, 0.77], [9.17, 6.33, 2.85], [7.37, 1.02, 9.63], [4.26, 8.95, 8.51], [7.92, 9.42, 6.21], [7.15, 8.61, 2.02], [3.14, 7.06, 7.66], [8.02, 2.2, 3.22], [6.73, 9.25, 8.31], [3.58, 5.03, 8.94], [4.77, 9.61, 2.3], [0.79, 7.15, 7.08], [6.17, 3.07, 2.22], [9.18, 7.21, 5.81], [3.61, 4.67, 4.27], [7.15, 1.63, 5.58], [3.08, 0.25, 7.25], [3.61, 1.9, 5.08], [0.74, 10.3, 0.95], [10.02, 7.33, 9.51], [1.73, 8.96, 5.91], [7.23, 6.97, 4.56], [9.84, 9.13, 7.73], [9.36, 2.9, 5.3], [3.46, 6.28, 2.31], [7.14, 5.14, 6.64], [9.56, 0.87, 6.71], [0.35, 1.81, 3.14], [9.97, 1.2, 9.26], [6.48, 9.69, 4.22], [4.69, 5.11, 6.8], [5.64, 5.17, 3.1], [1.51, 3.44, 4.94], [0.53, 2.55, 0.81], [3.84, 9.67, 4.67], [5.57, 6.68, 1.11], [0.57, 9.75, 3.4], [0.59, 7.57, 4.3], [7.56, 4.82, 1.46], [9.88, 3.95, 2.74], [1.46, 3.74, 9.22], [2.58, 8.46, 2.95], [2.11, 1.2, 9.59], [6.24, 3.0, 10.11], [9.61, 8.28, 1.6], [9.06, 0.55, 4.44], [4.36, 4.3, 1.14], [2.08, 4.95, 6.93], [4.17, 1.75, 1.2], [5.32, 2.59, 7.27], [7.81, 6.98, 0.24], [0.31, 2.88, 7.29], [8.52, 2.75, 0.61], [5.34, 0.03, 6.39], [10.26, 5.19, 5.23], [7.89, 4.95, 9.33], [5.15, 7.53, 3.52]], "Mo": [[3.12, 6.97, 5.15], [8.03, 2.79, 7.96], [1.3, 7.51, 0.97], [6.58, 0.77, 1.43], [3.47, 7.14, 10.27], [9.96, 5.17, 7.92], [5.67, 6.67, 8.73], [5.63, 7.73, 6.31], [1.23, 0.95, 5.45], [3.22, 9.65, 0.48]]}}, "density": {"method": "The volume that VASP's r²SCAN gave after the learned potential's quench.", "known_error": "Against 31 measured amorphous metals it was 3% high on average, and its root-mean-square error in a change was 9%.", "g_per_cm3": 7.32}}